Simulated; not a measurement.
{"formula": "K2LaYTe4", "space_group": "P2/m", "property": "relaxed structure and formation energy", "method": {"name": "r²SCAN+rVV10", "program": "dft"}, "notes": ["A learned potential took the relaxation's first steps, and DFT finished it. No distortion of lower symmetry was looked for, except any that an order of spins or orbitals brings, so the crystal may be unstable against one.", "The values with spin–orbit coupling rest on a further run, with no atom moved. All the others leave it out.", "The hull is built from a list of measured and predicted phases of these elements, in the same method. Most of those were relaxed by a learned potential and then loosely by DFT, which in a few left the potential's cell as it was.", "In our tests the cohesive energies of 22 transition metals missed by 0.4 eV per atom on average, and a compound carries its elements' errors in proportion.", "A label such as K1 counts that element's sites, in the structure's order.", "The formation energy is relative to bcc K, double hcp La, hcp Y (ferromagnetic in r²SCAN+rVV10, unlike the real metal; the moments lower that metal by about 40 meV per Y atom) and trigonal Te.", "Our list of phases has no other structure of this formula, so none was compared.", "The gap in r²SCAN+rVV10 is typically 20 to 30% too narrow, by our tests.", "With spin–orbit coupling a gap in r²SCAN+rVV10 is usually too narrow, so it needn't be nearer the real one than the gap without."], "structure": {"cell": {"a": 7.929, "b": 4.573, "c": 8.515, "beta": 108.04}, "sites": [["K", "1a", 0, 0, 0], ["K", "1e", 0.5, 0.5, 0], ["La", "1f", 0, 0.5, 0.5], ["Y", "1g", 0.5, 0, 0.5], ["Te", "2m", 0.2498, 0, 0.7185], ["Te", "2n", 0.2718, 0.5, 0.2864]], "relaxed_in": "r²SCAN+rVV10", "before_relaxation": {"source": "a calculated one from the Alexandria database", "space_group": "P2/m", "cell": {"a": 7.983, "b": 4.608, "c": 8.654, "beta": 107.88}, "sites": [["K", "1a", 0, 0, 0], ["K", "1e", 0.5, 0.5, 0], ["La", "1f", 0, 0.5, 0.5], ["Y", "1g", 0.5, 0, 0.5], ["Te", "2m", 0.2481, 0, 0.7145], ["Te", "2n", 0.2728, 0.5, 0.29]]}}, "values": {"formation_energy_eV_per_atom": -1.698, "energy_above_hull_meV_per_atom": 7, "cohesive_energy_eV_per_atom": 4.25, "band_gap_eV": 1.72, "gap_is_direct": false, "least_direct_gap_eV": 1.74, "density_g_per_cm3": 4.62, "volume_Å3_per_atom": 36.7, "magnetic_order": "none", "formation_energy_with_spin_orbit_eV_per_atom": -1.691, "band_gap_with_spin_orbit_eV": 1.46, "least_direct_gap_with_spin_orbit_eV": 1.48, "dimensions_of_bonding": 3, "is_polar": false, "nearest_neighbours_Å": {"Y–Te": 3.11, "La–Te": 3.21, "K–Te": 3.46}, "neighbours": {"K1": "6 Te (4 at 3.54 and 2 at 3.55 Å) [KTe₆ octahedron, angles 80 to 100°]", "K2": "6 Te at 3.46 Å [KTe₆ octahedron, angles 80 to 100°]", "La": "6 Te (4 at 3.21 and 2 at 3.22 Å) [LaTe₆ octahedron, angles 86 to 94°]", "Y": "6 Te (2 at 3.11 and 4 at 3.13 Å) [YTe₆ octahedron, angles 86 to 94°]", "Te1": "1 Y at 3.11 Å, 2 La at 3.21 Å and 3 K (2 at 3.46 and 1 at 3.55 Å)", "Te2": "2 Y at 3.13 Å, 1 La at 3.22 Å and 3 K (1 at 3.46 and 2 at 3.54 Å)"}, "lowest_mixture_of_other_formulas": [{"formula": "KLaTe2", "space_group": "R-3m", "share_of_atoms": 0.5, "formation_energy_eV_per_atom": -1.745, "structure_is_from": "the Materials Project"}, {"formula": "KYTe2", "space_group": "R-3m", "share_of_atoms": 0.5, "formation_energy_eV_per_atom": -1.666, "structure_is_from": "the Materials Project"}], "energy_above_that_mixture_meV_per_atom": 7}, "notes_on_the_results": {"notes": ["Through its 6 Te, La shares edges with 2 La and 4 Y. Through its 6 Te, Y shares edges with 4 La and 2 Y. That count leaves out K.", "No moments survive from a start with parallel spins.", "The band gap is indirect, from Γ to the zone-boundary point k = (0.5, 0.5, −0.5). The least direct gap lies at Γ. Here k is in the reciprocal axes of the conventional cell."], "on_the_method": {"known_error": "On compounds with a large volume per atom in our tests, it missed measured formation enthalpies by 0.06 eV per atom and volumes by 1.7% on average. Its competing phases and elements may have used any of our builds. Put on one zero, their energies agreed within 0.13 meV per atom in nine of ten, but about one magnetic run in fifty ended in another state."}}, "run_times": {"relaxation_and_ground_state": ["The learned potential PET-MAD, first guess at the structure, which DFT may not use (8 atoms): 9 s on 4 vCPUs (Intel Xeon).", "r²SCAN+rVV10 single point, 2 runs (8 atoms): 9 s (24 k-points) and 11 s (32 k-points, spin-polarised) on 4 vCPUs.", "r²SCAN+rVV10 relaxation (8 atoms, 32 k-points, 5 steps): 12 s on 4 vCPUs (AMD EPYC).", "r²SCAN+rVV10 relaxation (8 atoms, 140 k-points, 3 steps): 11 s on 16 vCPUs (AMD EPYC).", "r²SCAN+rVV10 single point with band energies (8 atoms, 32 k-points, bands at 96 k-points): 8 s on 16 vCPUs (AMD EPYC).", "r²SCAN+rVV10 single point with band energies (8 atoms, 32 k-points, bands at 21 k-points): 9 s on 4 vCPUs (AMD EPYC).", "r²SCAN+rVV10+SOC single point with band energies, 2 runs (8 atoms, 24 k-points): 8 s (with a search for the band edges over many further k-points) and 9 s (bands at 11 k-points) on 16 vCPUs (AMD EPYC).", "Together these used 13 vCPU-minutes."]}}